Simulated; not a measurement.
{"formula": "BaMn2P2", "space_group": "I4/mmm", "property": "relaxed structure and ground state", "method": {"name": "SCAN", "program": "VASP 6.6.1", "in_general": "The crystal is relaxed with density functional theory in VASP, a plane-wave PAW code, using SCAN, a meta-GGA functional, with spin. DFT starts from a learned potential's guess (PET-MAD or PET-OMat) where that lies near the starting structure, and from the starting structure too where the guess goes far. A few collinear magnetic orders are tried wherever a moment survives, and the relaxation keeps the starting symmetry unless such an order lowers it. All this is at 0 K, for perfectly ordered crystals, without zero-point energy, spin–orbit coupling, a Hubbard U or long-range dispersion forces. VASP gives the energies, forces and stresses, and our own optimiser moves the atoms and the cell, with the stress corrected for the finite cutoff."}, "structure": {"cell": {"a": 4.017, "c": 13.04}, "sites": [["Ba", "2a", 0, 0, 0], ["Mn", "4d", 0, 0.5, 0.25], ["P", "4e", 0, 0, 0.3543]], "relaxed_in": "SCAN", "starting_structure": "a measured one from the Crystallography Open Database", "before_relaxation": {"space_group": "I4/mmm", "cell": {"a": 4.037, "c": 13.061}, "sites": [["Ba", "2a", 0, 0, 0], ["Mn", "4d", 0, 0.5, 0.25], ["P", "4e", 0, 0, 0.357]]}}, "values": {"volume_Å3_per_atom": 21.04, "density_g_per_cm3": 4.88, "formation_energy_eV_per_atom": -1.002, "band_gap_eV": 0.42, "least_direct_gap_eV": 0.56, "magnetic_order": "antiferromagnetic", "net_spin_moment_μB_per_formula_unit": 0.0, "largest_atomic_spin_moment_μB": 3.66}, "measured": ["The calculation began from the structure of COD 7221162 (Zeitschrift fuer Naturforschung, Teil B. Anorganische Chemie, Organische Chemie (33,1978-41,1986) 35 141 1980)."], "notes_on_the_results": {"notes": ["Relaxed BaMn₂P₂: space group I4/mmm, 5 atoms in the primitive cell, 21.04 Å³ per atom, 4.88 g/cm³", "Neighbours: Ba has 8 P at 3.42 Å [BaP₈ cube]. Mn has 4 P at 2.43 Å and 4 Mn at 2.84 Å [MnP₄ tetrahedron]. P has 4 Mn at 2.43 Å and 4 Ba at 3.42 Å. The shortest Ba–Mn distance is 3.83 Å.", "Formation energy: −1.002 eV per atom, from bcc Ba (space group Im-3m), antiferromagnetic δ-Mn (space group Im-3m, not its usual form) and black P (space group Cmce; measured enthalpies usually start from red P or else from white P, which lies higher).", "Magnetism: antiferromagnetic, with no net moment. Spins are opposed in all of the Mn–Mn pairs at 2.84 Å and in none at 4.02 Å. The spins form alternating (101) layers, 1.9 Å apart. The moments within atomic spheres, whose radii are about 0.4 of each atom's shortest bond and so grow with it, are Mn ±3.66 μB.", "This is the lowest state found from 24 collinear starts. On one structure close to the final one, rougher runs with fewer k-points give the states these energies in meV per Mn, by the share of Mn–Mn pairs that are opposed: this order (all at 2.84 Å and all at 6.52 Å), −537; all at 2.84 Å and none at 6.52 Å, −515; half at 2.84 Å and none at 6.52 Å, −390; half at 2.84 Å and half at 6.52 Å, −311; parallel, 0. With each relaxed and with the full k-points, this state lies 517 meV per Mn below parallel spins. The list leaves out further states, from −13.1 up. In the list, the states at −390, −311 and 0 are metals.", "Parallel spins gain 11.3 meV per Mn when they are relaxed from the opposed order's symmetrised structure and larger moments. The comparison of the orders is with that state.", "Band gap (SCAN): 0.42 eV, indirect, from a point near k = (0.04, 0.04, 0) to a point near k = (0, 0, 0.57). At their nearest, the two edges' k-points lie 0.29 Å⁻¹ apart. The least direct gap is 0.56 eV, at a point near k = (0, 0, 0.57). Here k is in the reciprocal axes of the conventional cell."]}, "run_times": {"this_calculation": ["The learned potential PET-OMat, first guess at the structure, which DFT may not use (5 atoms): 7 s on 4 vCPUs (AMD EPYC).", "VASP, SCAN single point, 28 runs: from 84 s (5 atoms, 75 k-points, spin-polarised, light settings) to 14 min (10 atoms, 144 k-points, spin-polarised, light settings) on 4 vCPUs, summing to 3.1 h.", "VASP, SCAN single point, 7 runs (spin-polarised): from 5.4 min (10 atoms, 144 k-points, light settings) to 19 min (20 atoms, 72 k-points, light settings) on 16 vCPUs, summing to 93 min.", "The learned potential PET-OMat, finite-difference Hessian to precondition DFT's relaxation, 12 runs: from 7 s (5 atoms) to 11 s (20 atoms) on 4 vCPUs, summing to 1.9 min.", "VASP, SCAN relaxation, 12 runs (spin-polarised): from 4.3 min (5 atoms, 100 k-points, 3 steps) to 55 min (20 atoms, 64 k-points, 7 steps) on 16 vCPUs, summing to 3.4 h.", "VASP, SCAN single point with band energies (5 atoms, 243 k-points, bands at 168 k-points, spin-polarised): 8.1 min on 16 vCPUs (AMD EPYC).", "Together these used 93 vCPU-hours."]}}